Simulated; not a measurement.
{"title": "A matched pair for the selective deposition of Mo: MoCl₅, with Hthd as the inhibitor, on Mo(110) and on Si₃N₄", "precursor": "MoCl₅ [molybdenum pentachloride]", "inhibitor": "Hthd [2,2,6,6-tetramethyl-3,5-heptanedione (enol)]", "co-reactant": "H₂ [hydrogen]", "series": ["Selective deposition: MoCl₅ [molybdenum pentachloride], after each inhibitor, on two surfaces. The first is bare Mo(110), and the second is amorphous Si₃N₄ with 4.3 NH₂ and 4.3 NH per nm²"], "method": "Plane-wave PAW DFT, on periodic slabs. Learned potentials quenched any glass and proposed the poses and paths, and r²SCAN+rVV10 refined the lowest, so it gives the structures, bond lengths and charges. The other functionals' energies are single points on those structures, with hybrids only where the slab has a gap. A lower pose or path may exist, and only a few sorts of first reaction were searched. On a layer those were up to three sorts at what is left of the surface, and one attack on the inhibitor.", "known_errors": "Such calculations failed our test of whether they predict a measured selectivity. A kinetic rule, which we fixed beforehand, turned their energies into a call of growth on one surface, on the other, or with no selectivity. It was right for 22 of 50 published cases (44%), where always saying “no selectivity” is right for 25. Of the 25 selective cases it got 6 and had 3 backwards, and it called 9 of the other 25 selective. Where all the functionals agreed it was right for 19 of 38. On 24 further cases it got 11, as does that same guess. This tests the slabs, the energies and that rule together, and says nothing of any one energy's accuracy. The simpler comparisons of rates that are given here weren't tested themselves, and neither they nor the methods' agreement should be read as a forecast of whether or where a film grows. Each surface is one small, ideal patch, which is taken to stay as it is. A rate is that of the most reactive site that was found, however scarce, so a face with few such sites can seem as reactive as one with many. Steps, grain boundaries, dirt, later reactions, the precursor's decomposition in the gas and the growth of nuclei are left out, so a ratio of first steps' rates isn't a film's selectivity. This method's transition states missed our check against measurements: r²SCAN+rVV10 put 18 of 19, mostly of small molecules on silicon and metals, lower against the gas than experiments do, and was off by 0.38 eV on average (76% of their mean size, or 3.7 decades in a rate at 250 °C), and rev-vdW-DF2 by 0.30 eV (59%). A second check judged r²SCAN+rVV10's mean errors by pass marks that we fixed beforehand. Its measurements are mostly of small molecules, and its desorptions mostly of weakly bound ones, near 200 K. The 55 free-energy barriers to desorption from metals were 22% off, mostly too high, which passes, but is no better than guessing one value for all (rev-vdW-DF2 was 30% off, mostly too low, and misses). Without Au and Ag r²SCAN+rVV10's error is 32%, which would miss. The 31 on bare oxides and graphite were 18% off, which passes (rev-vdW-DF2 was 29% off, and misses). The 20 prefactors of desorption were 1.5 decades off, mostly too high, which only just passes, but is no better than guessing one value for all. The 16 free-energy barriers to a first reaction on metals were 26% off, mostly too low, which misses (rev-vdW-DF2 was 26% off, mostly too low, and misses). The 14 free-energy barriers to a layer's decomposition on metals were 51% off, mostly too high, which misses, and is no better than guessing one value for all (rev-vdW-DF2 was 50% off, and misses). The worst was four times too high, in a perfect layer that left its fragments no free site, and 3 more layers gave no value. The 10 chances that a precursor reacts at a collision were 4.2 decades off, too high in 8, which misses, and is no better than guessing one value for all (rev-vdW-DF2 was 4.0 decades off, too high in 8, and misses). About half of those references are our estimates from the dose that saturates a face, whereas the calculation is for its best site. The 12 chances that H₂ or CH₄ reacts at a collision with a metal were 1.6 decades off, too high in 12, which passes (rev-vdW-DF2 was 1.0 decades off, too high in 10, and passes). The 43 full layers' densities were 27% off, which misses. On metals the outcome was right for 42 of 43 molecules that react on heating, and 18 of 27 that leave whole, which misses. Another 5 of its slowest cases hadn't ended. No rate was checked for a precursor of Mo, Ru or Hf, on a native oxide, or for any precursor on a layer. The Si₃N₄ slab isn't in its lowest form. The values here count from the slab as it was prepared, unless they say otherwise.", "definitions": "Energies are electronic ones, in eV, with no zero-point term. A binding energy, a top and a reaction energy count from the surface and the molecule apart, and are negative where they lie lower. A reaction's top is its highest saddle, or what stands in for one, and its products may lie higher still. Its barrier is that top above the whole molecule's bound state, as it's given. No barrier was searched between that state and the gas or a path's start, so the desorption barrier is taken as the binding's size. A reaction's values are those of the site where its path was followed, and its product may lie lower at another. A table of the fastest reaction's rates takes each method's own fastest at each temperature. But on a layer each reaction's way in from the gas was followed too, and gives the top where it's the harder step. A layer's loss counts from the intact layer, with any co-reactant apart. It's that of one of the better-held molecules, so a weaker one may go sooner, and the last ones later. A method that has no value for it is given r²SCAN+rVV10's in the fates. Those and the uptakes are a freshly dosed layer's, before any co-reactant. A star marks what is bound to the surface, and ·H a molecule or ligand that has taken up a hydrogen.", "rates": {"about": "Rates are by transition-state theory, from each named method's energies on r²SCAN+rVV10's structures, with a value for each temperature. The spread is the range of the methods' logarithms. rev-vdW-DF2 and optB88-vdW are close kin, so their agreement shows little. Gases are ideal, with their translation, rigid rotation, symmetry number and spin. Calculated vibrations are r²SCAN+rVV10's harmonic ones, of the whole molecule and of the surface's light atoms that it engages. A small imaginary one counts as real, and any under 50 cm⁻¹ is raised to that. Vibrations from the clean face are r²SCAN+rVV10's harmonic ones for the same sort of state without the inhibitor, so they leave out any entropy that crowding takes. Estimated vibrations come from a rule of ours, which turns a gas's rigid motions into soft vibrations and is fitted to calculated ones, so their prefactors are only typical ones. On 919 calculated states, most of them outside that fit, it misses the free energy's thermal part by 12% on average (about 13-fold in a rate at 280 °C), and by far more with bulky ligands, so it's shifted to match a like calculated state where there is one. Every site is taken to cover 0.2 nm², to match the calculated one, to ignore its neighbours and to trap each molecule that strikes it while it's empty. Desorption follows from that by detailed balance. “At once” marks a constant over kT/h, about 10¹³ s⁻¹, where this theory fails and no spread is given. A reaction's rate is how fast an unreacted site is converted for good, if that were its only reaction. A product can fall back until its by-product leaves, or until a further step uses it up, which is assumed to take a second. Only the time that a site spends unreacted is counted, so a rate can exceed that step's. A reaction with no barrier, whose product lies below the bound molecule, is taken straight from the gas, with no wait as that molecule, so its rate is an upper limit. A layer's group that leaves as a molecule counts as lost only once it's in the gas. An H atom that splits off an arriving molecule on a metal is assumed not to return. The rate includes the wait for a molecule, so it can't exceed the collisions, and methods that all reach that limit may still differ on the barrier. Tunnelling, other conformers and a weakly bound molecule's free gliding are left out, so the spread isn't the whole error. These are single steps on an ideal face, and not rates of growth.", "celsius": [250, 400, 550], "pressures_Pa": {"inhibitor": 100, "co-reactant": 100}}, "surfaces": {"Mo(110)": {"is": "bare Mo(110)", "work_function_eV": {"r²SCAN+rVV10": 4.74}}, "Si₃N₄": {"is": "amorphous Si₃N₄ with 4.3 NH₂ and 4.3 NH per nm²", "note": "This is one patch of 1.2 nm² of one glass, whose sites differ from each other and from other patches'. Its top has tetrahedra that share an edge, which may be unusually reactive.", "slab's_band_edges_from_the_vacuum_eV": {"r²SCAN+rVV10": {"highest_filled": -4.53, "lowest_empty": -0.76}, "HSE06-D3(BJ)": {"highest_filled": -5.15, "lowest_empty": -0.75}}}}, "precursor_on_the_clean_surfaces": {"Mo(110)": {"cell": "1.12 nm², 64 atoms before the gas, 3×3 k-points and 510 eV", "doubts": ["Some of these results are doubtful; see the notes after them."], "whole_molecule": {"held_by": "4 bonds between its Mo and the face's Mo and 8 bonds between its Cl and the face's Mo", "shortest_distances_Å": {"its Mo to the face's Mo": 2.58, "its Cl to the face's Mo": 2.41}, "its_most_stretched_bond": "Mo–Cl, by 16%", "bader_charge_of_the_bound_molecule_e": -1.8, "binding_energy_eV": {"r²SCAN+rVV10": -6.78, "rev-vdW-DF2": -6.31, "optB88-vdW": -6.23, "spread": "0.55 eV (8%)"}, "vibrations": "calculated", "desorption": {"log10_prefactor_per_second_at_400_C": 17.4, "log10_rate_constant_per_second": {"r²SCAN+rVV10": [-46.6, -32.3, -23.3], "rev-vdW-DF2": [-42.0, -28.8, -20.4], "optB88-vdW": [-41.3, -28.2, -19.9], "spread": [5.3, 3.4]}}}, "fastest_reaction_by_r²SCAN+rVV10_at_400_C": {"equation": "MoCl₅ → MoCl₄* + Cl*", "doubts": ["Some of these results are doubtful; see the notes after them."], "sort": "scission of its Mo–Cl bond", "bader_charge_of_the_gas's_atoms_at_its_end_e": -2.19, "reaction_energy_eV": {"r²SCAN+rVV10": -7.56, "rev-vdW-DF2": -6.98, "optB88-vdW": -6.85, "spread": "0.71 eV (9%)"}, "vibrations": "calculated", "notes_on_the_results": {"doubts": ["No barrier was found on the path to its product, so its rate is an upper limit."]}}, "notes_on_the_results": {"doubts": ["The search for poses also met a reacted state (MoCl₅ → MoCl₃* + Cl* + Cl*) at about -7.7 eV in r²SCAN+rVV10, below the bound molecule and every product on the surface that is given. No path to it is given, so the molecule may be held more firmly than these values and rates suggest."]}}, "Si₃N₄": {"cell": "1.16 nm², 105 atoms before the gas, 1×1 k-points and 510 eV", "doubts": ["Some of these results are doubtful; see the notes after them."], "whole_molecule": {"held_by": "1 bond between its Mo and the face's N and 2 hydrogen bonds between its Cl and the face's H", "shortest_distances_Å": {"its Mo to the face's N": 1.88, "its Cl to the face's H": 2.08}, "its_most_stretched_bond": "Mo–Cl, by 10%", "bader_charge_of_the_bound_molecule_e": -0.68, "binding_energy_eV": {"r²SCAN+rVV10": -2.49, "rev-vdW-DF2": -2.27, "optB88-vdW": -2.47, "HSE06-D3(BJ)": -2.83, "spread": "0.56 eV (22%)"}, "vibrations": "calculated", "desorption": {"log10_prefactor_per_second_at_400_C": 18.3, "log10_rate_constant_per_second": {"r²SCAN+rVV10": [-4.3, 0.8, 3.9], "rev-vdW-DF2": [-2.2, 2.4, 5.2], "optB88-vdW": [0.9], "HSE06-D3(BJ)": [-7.5, -1.8, 1.9]}}}, "fastest_reaction_by_r²SCAN+rVV10_at_400_C": {"equation": "N–H* + MoCl₅ → N–MoCl₄* + HCl", "sort": "exchange of its Cl with the face's N–H", "lengths_at_its_top_Å": {"N–H, parting": 3.25, "Mo–Cl, parting": 3.53, "Mo–N, forming": 1.92}, "vibrations": "calculated", "notes_on_the_results": {"doubts": ["At its path's end the HCl has given its proton to another atom, so its desorption energy includes its forming again."]}}, "other_reactions": [{"equation": "MoCl₅ → MoCl₅*, with new covalent bonds", "r²SCAN+rVV10": {"reaction_energy_eV": -1.59}, "notes_on_the_results": {"doubts": ["At 400 °C its product mostly falls back."]}}], "notes_on_the_results": {"doubts": ["One of the face's protons moved to, or well towards, another atom under the bound molecule. The binding includes that, and no barrier to it was searched for."]}}}, "inhibitor_on_the_clean_surfaces": {"Mo(110)": {"cell": "1.54 nm², 88 atoms before the gas, 3×3 k-points and 540 eV", "whole_molecule": {"held_by": "4 bonds between its C and the face's Mo and 4 bonds between its O and the face's Mo", "shortest_distances_Å": {"its C to the face's Mo": 2.18, "its O to the face's Mo": 2.1}, "its_most_stretched_bond": "C–O, by 13%", "bader_charge_of_the_bound_molecule_e": -1.48, "binding_energy_eV": {"r²SCAN+rVV10": -3.16, "rev-vdW-DF2": -2.69, "optB88-vdW": -2.73, "spread": "0.47 eV (15%)"}, "vibrations": "calculated", "desorption": {"log10_prefactor_per_second_at_400_C": 19.4, "log10_rate_constant_per_second": {"r²SCAN+rVV10": [-10.9, 0.1], "rev-vdW-DF2": [-6.4, -0.6, 3.0], "optB88-vdW": [-6.8, -0.9, 2.8]}}}, "fastest_reaction_by_r²SCAN+rVV10_at_400_C": {"equation": "Hthd → thd* + H*, by O–H scission", "sort": "scission of its O–H bond", "lengths_at_its_top_Å": {"O–H, parting": 1.21}, "bader_charge_of_the_gas's_atoms_at_its_end_e": -2.31, "reaction_energy_eV": {"r²SCAN+rVV10": -4.59, "rev-vdW-DF2": -4.02, "optB88-vdW": -4.03, "spread": "0.57 eV (12%)"}, "vibrations": "calculated", "log10_prefactor_per_second_at_400_C": 13.3}, "other_reactions": [{"equation": "Hthd → C₁₁H₁₉O₂* + H*, by C–H scission", "doubts": ["Some of these results are doubtful; see the notes after them."], "r²SCAN+rVV10": {"reaction_energy_eV": -3.47}, "notes_on_the_results": {"doubts": ["Its reaction energy is that of a lower form of the product, to which no way was calculated."]}}]}, "Si₃N₄": {"cell": "2.33 nm², 210 atoms before the gas, 1×1 k-points and 540 eV", "whole_molecule": {"held_by": "1 hydrogen bond between its O and the face's H", "shortest_distances_Å": {"its O to the face's H": 2.29}, "bader_charge_of_the_bound_molecule_e": 0.0, "binding_energy_eV": {"r²SCAN+rVV10": -0.86, "rev-vdW-DF2": -0.73, "optB88-vdW": -1.03, "HSE06-D3(BJ)": -0.88, "ωB97M-V": -0.98, "spread": "0.30 eV (35%)"}, "vibrations": "calculated", "desorption": {"log10_prefactor_per_second_at_400_C": 17.7, "log10_rate_constant_per_second": {"r²SCAN+rVV10": [10.9, 12.5, "at once"], "rev-vdW-DF2": [12.2, "at once", "at once"], "optB88-vdW": [9.2, 11.2, 12.3], "HSE06-D3(BJ)": [10.7, 12.3, 13.2], "ωB97M-V": [9.7, 11.5, 12.6], "spread": [3.0, null, null]}}}, "fastest_reaction_by_r²SCAN+rVV10_at_400_C": {"equation": "NH₂* + Hthd → thd* + NH₃", "doubts": ["Some of these results are doubtful; see the notes after them."], "sort": "condensation of its O–H with the face's N–H group", "lengths_at_its_top_Å": {"O–H, parting": 3.07, "H–N, forming": 1.05, "Si–O, forming": 2.1}, "reaction_energy_with_the_by_product_in_the_gas_eV": {"r²SCAN+rVV10": -0.44, "rev-vdW-DF2": -0.34, "optB88-vdW": -0.61, "HSE06-D3(BJ)": -0.54, "ωB97M-V": -0.63, "spread": "0.29 eV (66%)"}, "vibrations": "calculated", "log10_prefactor_per_second_at_400_C": 11.6, "notes_on_the_results": {"doubts": ["Its saddle is that of one stage of the reaction, and wasn't joined to the reactants and the product, so a higher one may lie on the way."]}}, "other_reactions": [{"equation": "Hthd → thd* + H*, by O–H scission, opening one of the face's Si–N bonds", "r²SCAN+rVV10": {"reaction_energy_eV": -0.59}, "notes_on_the_results": {"doubts": ["At 400 °C its product mostly falls back."]}}]}}, "inhibitor_layers": {"Mo(110)": {"form": "a layer of C₁₁H₁₉O₂ from Hthd, held by C–Mo and O–Mo bonds (Hthd → C₁₁H₁₉O₂* + ½ H₂)", "molecules_in_the_cell": 2, "molecules_per_nm2": 1.3, "height_Å": 5.4, "bonds_to_the_face": {"C–Mo": {"for_each_molecule": 4.0, "mean_Å": 2.33}, "O–Mo": {"for_each_molecule": 5.0, "mean_Å": 2.19}}, "share_of_the_face_hidden_from_above": 0.71, "widest_opening_with_one_missing_Å": 6.6, "energy_of_adding_the_first_eV": {"r²SCAN+rVV10": -3.84, "rev-vdW-DF2": -3.44, "optB88-vdW": -3.49, "spread": "0.40 eV (10%)"}, "loss_by_H₂": {"equation": "C₁₁H₁₉O₂* + H₂ → Hthd + H*", "doubts": ["Some of these results are doubtful; see the notes after them."], "note": "In r²SCAN+rVV10 its top is crossed far faster than this, and the rate is set by the escape of what leaves.", "reaction_energy_with_the_by_product_adsorbed_eV": {"r²SCAN+rVV10": 0.11, "rev-vdW-DF2": 0.22, "optB88-vdW": 0.3, "spread": "0.19 eV (173%)"}, "reaction_energy_with_the_by_product_in_the_gas_eV": {"r²SCAN+rVV10": 3.0, "rev-vdW-DF2": 2.72, "optB88-vdW": 2.92, "spread": "0.28 eV (9%)"}, "vibrations": "calculated", "log10_rate_per_molecule_per_second": {"r²SCAN+rVV10": [-19.7, -13.0, -8.8], "rev-vdW-DF2": [-17.0, -10.9, -7.1], "optB88-vdW": [-18.9, -8.3]}, "notes_on_the_results": {"doubts": ["One of its bonds parts where no saddle was located, so its saddle is that of another stage.", "This is of H₂'s binding. The bound molecule has a bond far longer than in the gas (H–H, by 23%), so it's only loosely called whole."]}}}, "Si₃N₄": {"form": "a layer of C₁₁H₁₉O₂ from Hthd, held by O–Si bonds, in place of some of the face's NH₂ (Hthd + NH₂* → C₁₁H₁₉O₂* + NH₃)", "molecules_in_the_cell": 2, "molecules_per_nm2": 1.7, "height_Å": 5.0, "bonds_to_the_face": {"O–Si": {"for_each_molecule": 1.0, "mean_Å": 1.68}}, "hydrogen_bonds": {"the face's N–H to its O": {"for_each_molecule": 2.0, "mean_Å": 2.08}}, "share_of_the_face_hidden_from_above": 0.9, "widest_opening_with_one_missing_Å": 5.1, "face's_protons_left_in_the_cell": {"N–H": 11}, "energy_of_adding_the_first_eV": {"r²SCAN+rVV10": -0.5, "rev-vdW-DF2": -0.41, "optB88-vdW": -0.69, "HSE06-D3(BJ)": -0.6, "ωB97M-V": -0.7, "spread": "0.29 eV (58%)"}, "loss_by_heat": {"equation": "C₁₁H₁₉O₂* + H* → Hthd", "doubts": ["Some of these results are doubtful; see the notes after them."], "reaction_energy_with_the_by_product_in_the_gas_eV": {"r²SCAN+rVV10": 3.96, "rev-vdW-DF2": 3.6, "optB88-vdW": 4.15, "HSE06-D3(BJ)": 4.0, "ωB97M-V": 4.27, "spread": "0.67 eV (17%)"}, "vibrations": "calculated", "log10_rate_per_molecule_per_second": {"r²SCAN+rVV10": [-18.2, -4.8], "rev-vdW-DF2": [-14.8, -7.4, -2.7], "optB88-vdW": [-20.0, -11.4, -6.0], "HSE06-D3(BJ)": [-18.5, -10.3, -5.1], "ωB97M-V": [-21.2, -12.3, -6.8]}, "notes_on_the_results": {"doubts": ["Its energy rises all the way to its products, with no transition state.", "On its path the molecule comes near its periodic image, so the values include that contact."]}}, "loss_by_H₂": {"equation": "C₁₁H₁₉O₂* + H₂ → Hthd + H*", "doubts": ["Some of these results are doubtful; see the notes after them."], "reaction_energy_with_the_by_product_in_the_gas_eV": {"r²SCAN+rVV10": 1.1, "rev-vdW-DF2": 0.99, "HSE06-D3(BJ)": 1.09, "ωB97M-V": 1.37}, "vibrations": "calculated", "log10_rate_per_molecule_per_second": {"r²SCAN+rVV10": [-16.2, -11.9, -9.2], "rev-vdW-DF2": [-15.7, -11.5, -8.9], "optB88-vdW": [-16.4, -12.1, -9.3], "HSE06-D3(BJ)": [-11.9, -9.2], "ωB97M-V": [-17.8, -13.2, -10.2]}, "notes_on_the_results": {"doubts": ["On its path the molecule comes near its periodic image, so the values include that contact.", "This is of H₂'s binding. No bound state of the whole molecule was found."]}}, "notes_on_the_results": {"doubts": ["By r²SCAN+rVV10 this form wouldn't be taken up in 100 s at 100 Pa and then stay for a second, between 100 and 300 °C, so the layer may not form."]}}}, "precursor_on_a_full_layer": {"Mo(110)": {"cell": "1.54 nm², with 152 atoms in the slab and its layer, 2×2 k-points and a cutoff of 540 eV", "not_searched": ["No further reaction was searched, since in the learned potential the precursor reacts freely with the face itself."], "whole_molecule": {"held_by": "bonding of its Mo to the face's Mo and bonding of its Cl to the face's Mo", "shortest_distances_Å": {"its Mo to the face's Mo": 2.57}, "height_of_its_Mo_above_the_undisturbed_layer's_highest_heavy_atom_Å": -2.4, "bader_charge_of_the_bound_molecule_e": -2.11, "binding_energy_eV": {"r²SCAN+rVV10": -6.24, "rev-vdW-DF2": -5.67, "optB88-vdW": -5.62, "spread": "0.62 eV (10%)"}, "vibrations": "estimated", "desorption": {"log10_prefactor_per_second_at_400_C": 18.1, "log10_rate_constant_per_second": {"r²SCAN+rVV10": [-40.7, -27.6, -19.3], "rev-vdW-DF2": [-35.2, -23.3, -15.8], "optB88-vdW": [-34.8, -23.0, -15.5], "spread": [5.9, 4.6, 3.8]}}}, "fastest_reaction_by_r²SCAN+rVV10_at_400_C": {"equation": "MoCl₅ → MoCl₄* + Cl*, where the product has changes beyond this equation (1 more Cl parted from the Mo)", "doubts": ["Some of these results are doubtful; see the notes after them."], "sort": "scission of its Mo–Cl bond", "reaction_energy_eV": {"r²SCAN+rVV10": -7.3, "rev-vdW-DF2": -6.67, "optB88-vdW": -6.61, "spread": "0.69 eV (9%)"}, "vibrations": "from the clean face and estimated", "notes_on_the_results": {"doubts": ["No barrier was found on the path to its product, so its rate is an upper limit.", "That nothing hinders its way from the gas is the learned potential's finding alone.", "Other bonds changed too, or an inhibitor was pushed up, and the energies include that."]}}, "other_reactions": [{"equation": "MoCl₅ → its products* (Mo–Cl parted)", "doubts": ["Some of these results are doubtful; see the notes after them."], "r²SCAN+rVV10": {"reaction_energy_eV": -7.29}, "notes_on_the_results": {"doubts": ["No barrier was found.", "That nothing hinders its way from the gas is the learned potential's finding alone."]}}]}, "Si₃N₄": {"note": "These take the layer as given, though r²SCAN+rVV10 doesn't show it to stay at 250 or 400 or 550 °C.", "cell": "1.16 nm², with 163 atoms in the slab and its layer, 1×1 k-points and a cutoff of 540 eV", "doubts": ["Some of these results are doubtful; see the notes after them."], "not_searched": ["The clean face's reaction MoCl₅ → MoCl₅*, with new covalent bonds wasn't searched here."], "whole_molecule": {"held_by": "no bond or hydrogen bond, going by distances", "shortest_distances_Å": {"its Cl to an inhibitor's H": 2.7}, "height_of_its_Mo_above_the_undisturbed_layer's_highest_heavy_atom_Å": 1.8, "bader_charge_of_the_bound_molecule_e": -0.33, "binding_energy_eV": {"r²SCAN+rVV10": -0.77, "rev-vdW-DF2": -0.7, "optB88-vdW": -0.94, "HSE06-D3(BJ)": -0.63, "spread": "0.31 eV (40%)"}, "vibrations": "estimated", "desorption": {"log10_prefactor_per_second_at_400_C": 16.4, "log10_rate_constant_per_second": {"r²SCAN+rVV10": [10.3, 11.7, 12.5], "rev-vdW-DF2": [11.0, 12.2, 12.9], "optB88-vdW": [8.7, 10.4, 11.5], "HSE06-D3(BJ)": [11.7, 12.7, "at once"], "spread": [3.0, 2.3, null]}}}, "notes_on_the_results": {"doubts": ["D3's coefficients for Mo switch near these structures, by a step of about 0.13 eV for each such atom, so HSE06-D3(BJ)'s values are less sure."]}}}, "precursor_on_a_layer_with_one_molecule_missing": {"Mo(110)": {"cell": "1.54 nm², with 120 atoms in the slab and its layer, 2×2 k-points and a cutoff of 540 eV", "not_searched": ["No further reaction was searched, since in the learned potential the precursor reacts freely with the face itself."], "whole_molecule": {"held_by": "bonding of its Mo to the face's Mo and bonding of its Cl to the face's Mo", "shortest_distances_Å": {"its Mo to the face's Mo": 2.66}, "height_of_its_Mo_above_the_undisturbed_layer's_highest_heavy_atom_Å": -2.2, "bader_charge_of_the_bound_molecule_e": -1.97, "binding_energy_eV": {"r²SCAN+rVV10": -7.27, "rev-vdW-DF2": -6.73, "optB88-vdW": -6.72, "spread": "0.55 eV (8%)"}, "vibrations": "estimated", "desorption": {"log10_prefactor_per_second_at_400_C": 18.1, "log10_rate_constant_per_second": {"r²SCAN+rVV10": [-50.7, -35.3, -25.6], "rev-vdW-DF2": [-45.4, -31.3, -22.3], "optB88-vdW": [-45.3, -31.2, -22.2], "spread": [5.4, 3.4]}}}, "fastest_reaction_by_r²SCAN+rVV10_at_400_C": {"equation": "MoCl₅ → MoCl₄* + Cl*", "doubts": ["Some of these results are doubtful; see the notes after them."], "sort": "scission of its Mo–Cl bond", "reaction_energy_eV": {"r²SCAN+rVV10": -7.71, "rev-vdW-DF2": -7.21, "optB88-vdW": -7.17, "spread": "0.54 eV (7%)"}, "vibrations": "from the clean face and estimated", "notes_on_the_results": {"doubts": ["No barrier was found on the path to its product, so its rate is an upper limit.", "That nothing hinders its way from the gas is the learned potential's finding alone."]}}, "other_reactions": [{"equation": "MoCl₅ → its products* (Mo–Cl parted)", "doubts": ["Some of these results are doubtful; see the notes after them."], "r²SCAN+rVV10": {"reaction_energy_eV": -7.54}, "notes_on_the_results": {"doubts": ["No barrier was found.", "That nothing hinders its way from the gas is the learned potential's finding alone."]}}]}, "Si₃N₄": {"note": "These take the layer as given, though r²SCAN+rVV10 doesn't show it to stay at 250 or 400 or 550 °C.", "cell": "1.16 nm², with 134 atoms in the slab and its layer, 1×1 k-points and a cutoff of 540 eV", "doubts": ["Some of these results are doubtful; see the notes after them."], "not_searched": ["The clean face's reaction MoCl₅ → MoCl₅*, with new covalent bonds wasn't searched here."], "whole_molecule": {"held_by": "the charge that it has traded with the surface, with hydrogen bonding of its Cl to the face's H", "shortest_distances_Å": {"its Cl to the face's H": 2.47}, "bader_charge_of_the_bound_molecule_e": -0.53, "binding_energy_eV": {"r²SCAN+rVV10": -1.14, "rev-vdW-DF2": -0.98, "optB88-vdW": -1.33, "HSE06-D3(BJ)": -1.08, "spread": "0.35 eV (31%)"}, "vibrations": "estimated", "desorption": {"log10_prefactor_per_second_at_400_C": 16.5, "log10_rate_constant_per_second": {"r²SCAN+rVV10": [6.9, 9.1, 10.4], "rev-vdW-DF2": [8.4, 10.3, 11.4], "optB88-vdW": [5.1, 7.7, 9.3], "HSE06-D3(BJ)": [7.5, 9.6, 10.8], "spread": [3.3, 2.6, 2.1]}}}, "fastest_reaction_by_r²SCAN+rVV10_at_400_C": {"equation": "N–H* + MoCl₅ → N–MoCl₄* + HCl", "doubts": ["Some of these results are doubtful; see the notes after them."], "sort": "exchange of its Cl with the face's N–H", "lengths_at_its_top_Å": {"N–H, parting": 3.06, "Mo–Cl, parting": 2.94, "Mo–N, forming": 1.9}, "reaction_energy_with_the_by_product_in_the_gas_eV": {"r²SCAN+rVV10": -0.22, "rev-vdW-DF2": -0.15, "optB88-vdW": -0.38, "HSE06-D3(BJ)": -0.58, "spread": "0.43 eV (195%)"}, "desorption_barrier_of_the_by_product_eV": {"rev-vdW-DF2": 0.93, "optB88-vdW": 1.0, "HSE06-D3(BJ)": 1.09}, "vibrations": "calculated and from the clean face and estimated", "log10_prefactor_per_second_at_400_C": 10.6, "notes_on_the_results": {"doubts": ["Its saddle wasn't followed down to the reactants and the products.", "The search met a form of the layer that lies 0.19 eV below the one that it was given, and its energies count from that."]}}, "notes_on_the_results": {"doubts": ["The bound precursor is partly or wholly an ion, with no bond to the face or the layer. Such ions repel, so this binding holds only for about one to a cell, and doesn't show that they would fill the sites.", "The search met a form of the layer that lies 0.19 eV below the one that it was given, and its energies count from that."]}}}, "comparison": {"about": "These are calculated steps on ideal slabs, and no forecast of whether or where a film grows, even where the methods agree. A rule that we built on such steps called 22 of 50 published cases of selective deposition rightly (44%), where always saying “no selectivity” gets 25. What follows comes from the same states as the rates above. The precursor's uptake is how often an empty site gains it for at least a second. Where the bound molecule stays that long, every collision is assumed to count, less any that a calculated saddle before that state turns back. Otherwise it's the collisions times the chance of its likeliest reaction that leaves its central atom there. It has a range where a product can fall back or carry that atom off, or where the whole molecule, if it ignored its neighbours, would fill most sites but leaves within a second, as the further step that uses that state up takes a second or no time. Where r²SCAN+rVV10 has a by-product leave within that second, its calculated exit is the further step, and gives no range. By our own criterion the inhibitor stays where a lone molecule takes the layer's form within 100 s at 100 Pa, and then can't return to the gas within a second. A form that loses an H to a metal, or an acidic one to a bare metallic nitride's N or a metal's adsorbed O (whose hop to the metal is assumed), stays instead unless it's over 0.2 eV uphill in free energy, with that H adsorbed or gone as H₂ at 0.1 Pa, and always where we lack the H's energy. The layer is then taken to be complete, unless heat removes one of its molecules, or takes one over the top of a scission on a metal (other than a β hydrogen's), within a second, which may only thin it, and the precursor then has no rate. Nor has it where a form that wouldn't last crosses such a top, or loses one of two fragments other than H, sooner than it returns to the gas. Otherwise, where no form stays the surface is taken to be clean, though a few molecules may still break there, and where only another form does, whose layer wasn't calculated, the precursor has no rate. A layer is full by our own cut-off on what a further molecule gains, and a missing molecule's site is as it was before the inhibitor came. Further bonds, cross-links and reactions of a molecule's leftover ligands are left out, and only a few sorts of loss were searched. A form that has given off a by-product is assumed not to return, though on a hydroxylated oxide it might, by taking a neighbouring OH's proton.", "the_inhibitor's_fate": {"Mo(110)": {"note": "These leave out its decomposition, which has no calculated rate.", "r²SCAN+rVV10": ["stays unless it decomposes", "stays unless it decomposes", "stays unless it decomposes"], "rev-vdW-DF2": ["stays unless it decomposes", "stays unless it decomposes", "stays unless it decomposes"], "optB88-vdW": ["stays unless it decomposes", "stays unless it decomposes", "stays unless it decomposes"]}, "Si₃N₄": {"r²SCAN+rVV10": ["reacts too slowly to stay", "reacts too slowly to stay", "reacts too slowly to stay"], "rev-vdW-DF2": ["reacts too slowly to stay", "reacts too slowly to stay", "reacts too slowly to stay"], "HSE06-D3(BJ)": ["reacts too slowly to stay", "reacts too slowly to stay", "reacts too slowly to stay"], "ωB97M-V": ["reacts too slowly to stay", "reacts too slowly to stay", "reacts too slowly to stay"]}}, "log10_of_the_precursor's_uptake_on_Mo(110)_over_that_on_Si₃N₄": {"without the inhibitor": {"r²SCAN+rVV10": [0.0, 0.1, 0.5], "rev-vdW-DF2": [0.0, 0.5, "0.4 to 1.4"], "optB88-vdW": [0.0, 0.0]}}, "at_400_C": {"without the inhibitor": "By r²SCAN+rVV10, on Mo(110) the precursor binds by 6.8 eV and stays, and is assumed to be taken up at every collision, which is an upper limit, as any barrier on its way in is left out. On Si₃N₄ the precursor is taken up by reacting (N–H* + MoCl₅ → N–MoCl₄* + HCl), at about 10^4 s⁻¹. On Si₃N₄ that uptake is an empty site's, but most sites hold the whole molecule, and so react at about 10^2 s⁻¹. Its calculated uptake is within tenfold on the two by all 3 methods. It's over 1 s⁻¹ on both by all 3 methods."}}, "run_times": {"about": "Measured hours of all the calculations that this pair draws on, most of which other records share. A card is a GPU.", "programs": ["dft", "dft", "PET-MAD-S 1.6.0", "dft-python", "simple-dftd3 1.7"], "r²SCAN+rVV10": {"core_hours": 2499.94}, "rev-vdW-DF2": {"core_hours": 167.35}, "optB88-vdW": {"core_hours": 168.04}, "HSE06-D3(BJ)": {"core_hours": 86.24, "card_hours": 0.11}, "ωB97M-V": {"core_hours": 179.43, "card_hours": 0.13}, "searches, and other runs": {"core_hours": 776.74, "card_hours": 0.25}}}